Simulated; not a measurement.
{"formula": "Cd2Ge2As3P", "space_group": "C2", "property": "Seebeck coefficient against doping and temperature", "of": {"carriers": "electrons"}, "method": {"name": "Boltzmann equation at a constant relaxation time, on HSE06's bands with spin–orbit coupling, as our own script fitted them to its levels and r²SCAN's", "program": "The DFT code and BoltzTraP2 26.3.1", "known_error": "In our tests on 16 doped crystals with gaps under 1 eV in r²SCAN, it missed 66 measured coefficients by 20 μV/K in the median, and nine in ten by under 70."}, "notes": ["BoltzTraP2 interpolated the bands from 370 k-points that symmetry leaves distinct, and misses further points near the edges by about 2 meV.", "Each mass is that of one parabolic band with as many electrons and the same conductivity or Seebeck coefficient.", "The values without an axis are for grains of all orientations side by side. In so low a symmetry the axes are the conductivity's principal ones, which are found anew at each doping and temperature.", "While one sign of carrier conducts, the coefficient depends on how the relaxation time changes with energy, and not on its length. The second set of values has scattering in proportion to the density of states, which in doped crystals missed measurements by more, nearly always falling short, and sometimes had the wrong sign.", "Doping only moves the Fermi level in the static crystal's bands, which is crude at 10²¹ per cm³. Phonon drag and polarons are left out, and whether the crystal can be so doped or so heated isn't calculated."], "caution": "Some of these results are doubtful; see the notes after them.", "values": {"net_doping_per_cm3": [1e+18, 1e+19, 1e+20, 1e+21], "seebeck_coefficient_microvolt_per_K": {"300 K": [-152, -46, null, null], "600 K": [-238, -91, null, null], "900 K": [-299, -138, null, null]}, "seebeck_coefficient_with_scattering_by_density_of_states_microvolt_per_K": {"300 K": [-104, -14, null, null], "600 K": [-176, -37, null, null], "900 K": [-226, -64, null, null]}, "seebeck_coefficient_by_axis_microvolt_per_K": {"best conducting": {"300 K": [-151, -46, null, null], "600 K": [-236, -90, null, null], "900 K": [-296, -136, null, null]}, "second": {"300 K": [-153, -47, null, null], "600 K": [-238, -92, null, null], "900 K": [-300, -139, null, null]}, "third": {"300 K": [-153, -47, null, null], "600 K": [-239, -92, null, null], "900 K": [-300, -140, null, null]}}, "conductivity_over_relaxation_time_1e18_per_ohm_m_s": {"300 K": [0.4, 3.0, null, null], "600 K": [0.36, 2.9, null, null], "900 K": [0.31, 2.6, null, null]}, "conductivity_over_relaxation_time_by_axis_1e18_per_ohm_m_s": {"best conducting": {"300 K": [0.45, 3.3, null, null], "600 K": [0.4, 3.1, null, null], "900 K": [0.35, 2.9, null, null]}, "second": {"300 K": [0.38, 2.9, null, null], "600 K": [0.34, 2.8, null, null], "900 K": [0.3, 2.5, null, null]}, "third": {"300 K": [0.37, 2.8, null, null], "600 K": [0.33, 2.7, null, null], "900 K": [0.29, 2.4, null, null]}}, "undoped_seebeck_coefficient_microvolt_per_K": {"600 K": -470, "900 K": -321}, "undoped_seebeck_coefficient_with_scattering_by_density_of_states_microvolt_per_K": {"600 K": -701, "900 K": -464}, "undoped_seebeck_coefficient_by_axis_microvolt_per_K": {"best conducting": {"600 K": -420, "900 K": -310}, "second": {"600 K": -504, "900 K": -327}, "third": {"600 K": -498, "900 K": -327}}, "undoped_conductivity_over_relaxation_time_1e18_per_ohm_m_s": {"600 K": 0.00067, "900 K": 0.02}, "undoped_conductivity_over_relaxation_time_by_axis_1e18_per_ohm_m_s": {"best conducting": {"600 K": 0.00077, "900 K": 0.023}, "second": {"600 K": 0.00062, "900 K": 0.019}, "third": {"600 K": 0.0006, "900 K": 0.019}}, "undoped_carriers_of_each_sign_per_cm3": {"600 K": 1500000000000000.0, "900 K": 5.3e+16}, "fermi_level_above_the_conduction_band_bottom_eV": {"300 K": [0.04, 0.22, null, null], "600 K": [0.0, 0.21, null, null], "900 K": [-0.06, 0.18, null, null]}, "conductivity_mass_in_electron_masses": {"300 K": [0.07, 0.094, null, null], "600 K": [0.079, 0.099, null, null], "900 K": [0.09, 0.11, null, null]}, "seebeck_mass_in_electron_masses": {"300 K": [0.062, 0.072, null, null], "600 K": [0.066, 0.075, null, null], "900 K": [0.073, 0.084, null, null]}, "highest_power_factor_over_relaxation_time_1e10_W_per_m_K2_s": {"300 K": 0.94, "600 K": 2.7, "900 K": 11}, "doping_at_that_power_factor_per_cm3": {"300 K": 1e+18, "600 K": 5e+19, "900 K": 7e+19}, "seebeck_coefficient_at_that_power_factor_microvolt_per_K": {"300 K": -137, "600 K": -53, "900 K": -102}, "with_a_coefficient_of_at_least_100_microvolt_per_K": {"highest_power_factor_over_relaxation_time_1e10_W_per_m_K2_s": {"600 K": 2.5}, "doping_at_that_power_factor_per_cm3": {"600 K": 4e+18}, "seebeck_coefficient_at_that_power_factor_microvolt_per_K": {"600 K": -135}}, "gap_of_these_bands_eV": 0.83}, "structure": {"cell": {"a": 12.538, "b": 5.921, "c": 5.879, "beta": 117.47}, "sites": [["Cd", "4c", 0.1205, 0, 0.8608], ["Ge", "4c", 0.1236, 0.5125, 0.3781], ["As", "2a", 0, 0.2878, 0], ["As", "4c", 0.2505, 0.2608, 0.7244], ["P", "2b", 0, 0.7225, 0.5]], "relaxed_in": "r²SCAN+rVV10", "starting_structure": "a calculated one from the Open Quantum Materials Database"}, "ground_state": {"method": "r²SCAN+rVV10", "program": "dft", "energy_above_hull_meV_per_atom": 2, "magnetic_order": "none"}, "notes_on_the_results": {"notes": ["The bands are r²SCAN's, corrected by a fit to HSE06's own levels at 43 k-points. Near the edges the fit misses a point that is left out of it by about 2 meV, on average.", "The bands have a gap of 0.83 eV, against a gap of 0.42 eV in r²SCAN with spin–orbit coupling. HSE06 was made self-consistent on a thin k-mesh, which can widen a narrow gap by about 0.05 eV.", "Within 0.3 eV of their bottom, the conduction bands have minima at Γ (one valley).", "The undoped values hang on the gap, and the coefficient above all on the assumption that electrons and holes have the same relaxation time. At 600 and 900 K they hold only for a perfect crystal, since a real one's defects can outnumber so few carriers. At 300 K the gap is too wide for the sums to give them.", "A null Seebeck coefficient at one doping is where the Fermi level would lie over 0.5 eV beyond the gap, which wasn't calculated.", "The highest power factor is sought among the dopings of 10¹⁷ to 10²¹ per cm³ that give the coefficient the carriers' own sign, and leave the Fermi level within 0.5 eV of the gap. At 600 and 900 K it is still rising at one of those limits. At 600 K its coefficient is under 100 μV/K in size, so the carriers' own conduction of heat would leave a poor thermoelectric.", "The remaining notes are on the crystal's structure and ground state.", "In r²SCAN+rVV10, a gap as narrow as this crystal's is often half the real one, or less."]}, "run_times": {"this_property": ["r²SCAN single point, 2 runs (8 atoms): 12 s (48 k-points) and 16 s (200 k-points) on 4 vCPUs (Intel Xeon 6975P-C).", "r²SCAN single point with band energies, 2 runs (8 atoms, 135 k-points): 11 s (bands at 5 k-points) and 31 s (bands at 172 k-points) on 4 vCPUs.", "r²SCAN+SOC single point with band energies, 7 runs (8 atoms, 96 k-points): from 16 s (bands at 7 k-points) to 37 s (bands at 58 k-points) on 16 vCPUs (AMD EPYC), summing to 3.5 min.", "Gaussian-process model of a hybrid's correction to the bands, 3 runs: 1 s each on 4 vCPUs (AMD EPYC), summing to 3 s.", "HSE06+SOC single point with band energies, 2 runs (8 atoms, 16 k-points, light settings): 3.1 min (bands at 16 k-points) and 3.4 min (bands at 20 k-points) on 16 vCPUs (AMD EPYC).", "BoltzTraP2, band interpolation and Boltzmann transport (8 atoms, 10 bands, 370 irreducible k-points): 16 s on 4 vCPUs (AMD EPYC).", "BoltzTraP2, band interpolation and search for valleys (8 atoms, 10 bands, 370 irreducible k-points): 13 s on 4 vCPUs (AMD EPYC).", "Together these used 2.8 vCPU-hours."]}}